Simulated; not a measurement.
{"formula": "BaZnBe2(BO3)2F2", "space_group": "P-3", "property": "Bader charges", "method": {"name": "r²SCAN, with Bader's analysis of the density", "program": "our DFT code", "known_error": "In our tests on over 100 crystals, our DFT code's and VASP's mean charges of an element differed by 0.01 e in the median, and by about 0.3 e at most, in perchlorates, where our DFT code's match a calculation with all the electrons."}, "notes": ["A Bader charge is not an oxidation state: in a salt it's usually smaller, and in an alloy it also counts how the atoms share the space.", "Our own script averages the atoms' charges, and gives any maximum of the density on a bond between two like atoms of a non-metal or metalloid to those atoms.", "The remaining notes are on the crystal's structure and ground state.", "The gap in r²SCAN is typically 20 to 30% too narrow, by our tests."], "values": {"mean_charges_e": {"Ba": 1.71, "Zn": 1.42, "Be": 1.77, "B": 2.42, "O": -1.62, "F": -0.89}, "mean_basin_volumes_Å3": {"Ba": 21.9, "Zn": 8.7, "Be": 1.4, "B": 1.5, "O": 13.2, "F": 12.6}}, "structure": {"cell": {"a": 4.598, "c": 7.686}, "sites": [["Ba", "1a", 0, 0, 0], ["Zn", "1b", 0, 0, 0.5], ["Be", "2d", "1/3", "2/3", 0.2758], ["B", "2d", "1/3", "2/3", 0.6715], ["O", "6g", 0.0263, 0.375, 0.6719], ["F", "2d", "1/3", "2/3", 0.0652]], "relaxed_in": "r²SCAN", "starting_structure": "a calculated one from the Open Quantum Materials Database"}, "ground_state": {"method": "r²SCAN", "program": "our DFT code", "energy_above_hull_meV_per_atom": 0, "magnetic_order": "none"}, "run_times": {"this_property": ["Our DFT code, r²SCAN single point with Bader charges (14 atoms, 320 k-points): 14 s on 4 vCPUs (AMD EPYC)."]}}